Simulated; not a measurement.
{"formula": "Sr2TmTaO6", "space_group": "P2_1/c", "property": "elastic stiffness", "method": {"name": "r²SCAN, from the stresses under strains of about 1% with the atoms relaxed, at 0 K", "program": "our DFT code", "known_error": "In our tests of r²SCAN on semiconductors and insulators without moments, the bulk modulus was typically 6% from the measured one (167 crystals), and the shear modulus 4%, mostly too high (57)."}, "notes": ["The constants are the independent ones, in Voigt's notation, with x along a and y in the plane of a and b.", "The first three moduli are a polycrystal's, as Hill's means of Reuss's and Voigt's bounds, and they give the sound speeds and the Debye temperature. The hydrostatic bulk modulus is a single crystal's, in the limit of zero pressure. The minimum conductivity is Cahill's estimate of what vibrations alone would carry in the same solid fully disordered, at high temperature, and isn't the crystal's.", "An elastically stable crystal can still have unstable vibrations.", "With 4f held in the core, any softening from those electrons' order or their response to a strain is left out. In our tests on 19 such crystals of trivalent lanthanides, eight of them elements, the bulk modulus was typically 4% from the measured one.", "The values leave out spin–orbit coupling.", "The remaining notes are on the crystal's structure and ground state.", "Tm is calculated as trivalent, with its 4f electrons held in the core, so their moment and levels are left out. Its PAW file is pslibrary's, regenerated with an added f projector that was set by agreement with VASP.", "Tm's empty 4f level may really lie below the conduction band, and narrow the gap.", "The gap in r²SCAN is usually too narrow, unless a real 4f level lies inside it.", "The ground state's values with spin–orbit coupling are our DFT code's without it, plus the changes that VASP finds in r²SCAN, since our DFT code can't add it with our PAW files that hold 4f electrons in the core."], "caution": "The crystal's structure or ground state is in some doubt; see the notes after the results.", "structure": {"cell": {"a": 5.78, "b": 5.832, "c": 10.015, "beta": 125.1}, "sites": [["Sr", "4e", 0.2569, 0.0323, 0.7498], ["Tm", "2a", 0, 0, 0], ["Ta", "2d", 0.5, 0, 0.5], ["O", "4e", 0.188, 0.0195, 0.263], ["O", "4e", 0.2655, 0.7021, 0.0384], ["O", "4e", 0.3409, 0.2262, 0.0409]], "relaxed_in": "r²SCAN", "starting_structure": "a measured one from the Crystallography Open Database"}, "values": {"bulk_modulus_GPa": 156, "shear_modulus_GPa": 85.9, "young_modulus_GPa": 218, "poisson_ratio": 0.27, "elastically_stable": true, "elastic_constants_GPa": {"C11": 259, "C12": 118, "C13": 96.6, "C22": 262, "C23": 85.2, "C33": 287, "C44": 87.8, "C55": 80.9, "C66": 95.7, "C15": -1.2, "C25": 4.8, "C35": -5.6, "C46": 5.0}, "density_g_per_cm3": 7.47, "hydrostatic_bulk_modulus_GPa": 156, "bulk_modulus_bounds_GPa": [156, 156], "shear_modulus_bounds_GPa": [85.2, 86.7], "universal_anisotropy_index": 0.09, "bulk_over_shear_modulus": 1.82, "young_moduli_along_x_y_z_GPa": [192, 200, 242], "linear_compressibilities_along_x_y_z_per_TPa": [2.06, 2.19, 2.14], "longitudinal_sound_speed_km_per_s": 6.02, "transverse_sound_speed_km_per_s": 3.39, "mean_sound_speed_km_per_s": 3.77, "debye_temperature_K": 468, "minimum_lattice_thermal_conductivity_W_per_m_K": 1.2}, "ground_state": {"method": "r²SCAN", "program": "our DFT code", "energy_above_hull_meV_per_atom": 0, "magnetic_order_without_4f_moments": "none"}, "notes_on_the_results": {"notes": ["The remaining notes are on the crystal's structure and ground state.", "Learned potentials relaxed some other structures of this formula and put them higher, and DFT didn't calculate them, so one may still be lower."]}, "run_times": {"this_property": ["Our DFT code, r²SCAN relaxation in a fixed cell for the elastic constants, 9 runs (20 atoms, 72 k-points): from 10 s (1 step) to 32 s (5 steps) on 16 vCPUs (AMD EPYC), summing to 3.0 min."]}}